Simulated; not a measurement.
{"formula": "ZnV2O6", "space_group": "C2/m", "property": "a calculation that gave no result", "of": {"calculation": "a search for hops in a learned potential", "settings": {"ion": "Zn", "by": "interstitial"}}, "method": {"name": "a search for hops in a learned potential, for the crystal as relaxed in r²SCAN", "program": "UPET 0.3.1, and the DFT code"}, "notes": ["The remaining notes are on the crystal's structure and ground state.", "A measured crystal that otherwise matches it is reported with a distortion to a lower symmetry, which the calculated one lacks.", "In our tests on thirteen oxides of pentavalent V, the gap in r²SCAN was from 13% narrower than the measured one to 30% wider, and more often wider."], "structure": {"cell": {"a": 9.265, "b": 3.478, "c": 6.632, "beta": 110.34}, "sites": [["Zn", "2a", 0, 0, 0], ["V", "4i", 0.1958, 0, 0.6607], ["O", "4i", 0.0379, 0, 0.7276], ["O", "4i", 0.3059, 0, 0.4325], ["O", "4i", 0.3458, 0, 0.8888]], "relaxed_in": "r²SCAN", "starting_structure": "a calculated one from the Materials Project"}, "ground_state": {"method": "r²SCAN", "program": "dft", "energy_above_hull_meV_per_atom": 4, "magnetic_order": "none"}, "notes_on_the_results": {"notes": ["No barrier is given for interstitial Zn in all three directions, since the search in the learned potential failed to reach the saddle of a hop that may decide the barrier, and a second search, in PET-OMat, gave no sound path either. So DFT had no sound path to calculate. The search ran in the learned potential PET-MAD, in a supercell of 72 atoms that repeats every 9.3 Å, with the crystal's lattice held. The interstitial and its saddles were then relaxed again in a cell of 288 atoms (13.9 Å), whose energies are given. The potential has no notion of charge. The interstitial can rest in several forms. Form A is at (0.50, 0.00, 0.24), with 5 O at 1.92 to 2.21 Å, 1 more O at 2.38 Å and 5 V at 2.81 to 3.26 Å. Form B, which is 0.74 eV higher, is a pair of Zn atoms 2.83 Å apart that share one Zn site. Energies are counted from the interstitial's lowest form. The interstitial's lowest hops are one from form A to form A, of 3.50 Å along c, with its saddle at 0.26 eV (0.47 in the smaller cell); one from form A to form A, in which 2 atoms move, but not in step, by 2.34 and 2.34 Å, at 0.45 eV; another from form A to form A, in which 2 atoms move, but not in step, by 2.34 and 2.34 Å, at 0.75 eV; another from form A to form A, in which 2 atoms move, but not in step, by 2.34 and 2.34 Å, at 0.90 eV; one from form A to form A, of 3.13 Å along c, at 0.95 eV. Of 22 candidate hops, 12 were followed to a saddle, and 1 of those proved to be several hops in a row. As the potential relaxes them, without DFT, the hops that it followed to a saddle cross the crystal in all three directions at 1.10 eV, which is at best an upper limit. That figure doesn't count as a value. Halfway along, and roughly relaxed by the potential in the smaller cell, one hop whose saddle wasn't reached lies at 1.11 eV. The search broke down there, so that is no result. Its band had its highest image at 19.71 eV when given up, which is no result either. The search was then repeated with PET-OMat as the potential. As the potential relaxes them, without DFT, the hops that it followed to a saddle cross the crystal in all three directions at 1.04 eV, which is at best an upper limit. That figure doesn't count as a value. Halfway along, and roughly relaxed by the potential in the smaller cell, one hop whose saddle wasn't reached lies at 0.97 eV. The search broke down there, so that is no result. Its band had its highest image at 1.06 eV when given up, which is no result either. Every barrier, place, length and energy here, but the perfect crystal's, comes from structures that the learned potential relaxed and DFT didn't. Fixed settings of the search for hops, unless a run says otherwise: BFGS relaxes the defect's forms to 0.015 eV/Å or for 150 steps, whichever comes first. Each hop is first relaxed halfway along, in up to 5 of the roomiest ways past the atoms in between. Only hops that may bear on a barrier, and a few more, get a band, by one of those ways. Another way gets one only if its middle lies below that band's top, so a lower way can be missed. A band starts with 5 to 9 images between its ends, and has springs of 1 eV/Å² and the improved tangent. FIRE moves it to 0.3 eV/Å or for 25 steps, and then, with its top image climbing and looser limits for the others, to 0.04 eV/Å or for 80 steps. A band that passes a resting place is split there. A top image that hasn't settled is then moved on its own, by BFGS. A hop is given up if its ends relax to other places, if over 0.12 eV/Å is left on its top image, or if an atom jumps over 2.2 Å between images. In a larger cell BFGS relaxes each form and saddle to 0.01 eV/Å or for 110 steps, with a saddle kept from moving along its band. Any band still running 120 minutes into the search is stopped, and so is any relaxation at 180 minutes. In the supercell the potential has 0.54 eV for the saddle that limits its own easiest path, and on the same structures, with no atom moved, a second potential, PET-OMat, has 0.43 eV."]}, "run_times": {"this_calculation": ["The learned potential PET-MAD, relaxations and nudged elastic bands for an interstitial's hops, then single points of the smaller cell in PET-OMat (73 atoms, at least 12 paths, minima and saddles relaxed again with 289 atoms): 74 min on 16 vCPUs (AMD EPYC).", "The learned potential PET-OMat, relaxations and nudged elastic bands for an interstitial's hops, then single points of the smaller cell in PET-MAD (73 atoms, at least 26 paths, minima and saddles relaxed again with 289 atoms): 62 min on 16 vCPUs (AMD EPYC).", "Together these used 36 vCPU-hours."]}}